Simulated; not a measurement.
{"material": "amorphous SiO₂/largely crystalline HfO₂ with an oxide layer of 50% W and 50% Zr, at 10.9×10¹⁴ cations/cm²", "family": "thinner and thicker dipole layers between amorphous silica and largely crystalline hafnia", "design": {"dopant": "Zr", "codopant": "W", "share": 50, "cations": 12}, "added_cations_1e14_per_cm2": {"W": 5.44, "Zr": 5.44}, "method": "Learned potentials made this structure. NEP89 quenched the two films, and PET-MAD relaxed them, and then, with every mass set to 25 u, melted the middle of the stack at 5000 K, held it at 3200 K for 4.5 ps, cooled it to 1400 K in 9 ps and then to 100 K, and relaxed it. r²SCAN at 500 eV (PAW, Γ point, dipole correction) then relaxed it for up to 12 steps, towards 0.12 eV/Å. Atoms tagged 0 stayed where the potentials put them, and those tagged 2 moved as one body. The undoped stacks' and crystalline oxides' values were calculated beforehand in the DFT code, with the same PAW files. A threshold shift is the vacuum step of a blank, which is the same stack with a layer of HfO₂, less this stack's. The blank's layer has as many cations as this one. What HSE06 adds to the blank is taken from a blank with eight. No cell was tested for whether bonds still join the silica to the hafnia.", "check_against_measurements": "At this dose the method failed its check. With La, Al and Y, mean shifts from the blank were 0.37 V off, where predicting no shift gives 0.29, though the three came out in the measured order. From the stack with no layer, which wasn't the check's zero, they were 0.20 V off. The measured values were interpolated or scaled from other doses, and the other elements and quantities are unchecked at this one. No measured shift was compared for W. No measured shift was compared for Zr.", "limits": "There is no silicon channel, gate metal or fixed charge, and the layer was put at the interface by hand. The potentials have no explicit long-range electrostatics. PET-MAD's energies favour large dipoles more than r²SCAN's do, so it probably exaggerates differences between layers. The slab's free faces can set its gap. The melt's height is fixed by an assumed volume for each oxide, which the added thickness mostly repeats.", "note": "This is one small glass. Its step scatters from glass to glass by 0.6 to 1.2 V, depending on the layer, so only the mean of many is a prediction. A state's shares are as the DFT code divides it among the atoms, and another division would give other shares.", "zero_of_the_shifts": "The blank only adds HfO₂ to HfO₂, which should shift nothing, yet its vacuum step lies 0.41 ± 0.05 V from that of the stack with no layer, for an unknown cause. So the zero of these shifts is unsure by about that much, and those from the blank were mostly more negative than the measured ones. This layer's mean shift is negative from the blank and positive from the stack with no layer, so the calculation doesn't show which way it moves a threshold.", "threshold_shift_of_all_cells_V": {"mean": -0.16, "standard_error": 0.068, "cells": 128, "mean_from_the_stack_with_no_layer": 0.25}, "r2SCAN": {"vacuum_step_hafnia_less_silica_eV": -0.827, "slab_gap_eV": 2.554, "highest_filled_state_shares": {"Si": 0.0, "O": 0.96, "Hf": 0.04, "W": 0.0, "Zr": 0.0}, "lowest_empty_state_shares": {"Si": 0.02, "O": 0.36, "Hf": 0.01, "W": 0.58, "Zr": 0.02}, "threshold_shift_V": -0.537, "largest_force_left_eV_per_angstrom": 0.044, "dopants": {"W": {"effective_coordination_number": 4.54, "oxygen_bond_angstrom": 1.842, "share_of_its_oxygens_on_Si": 0.17, "share_of_its_oxygens_on_Hf": 0.38}, "Zr": {"effective_coordination_number": 5.72, "oxygen_bond_angstrom": 2.115, "share_of_its_oxygens_on_Si": 0.18, "share_of_its_oxygens_on_Hf": 0.5}}, "Si_O_Si_bridges": 43, "oxygens_on_one_Si": 10, "O_O_bonds": 0}, "structure_from_the_learned_potentials": {"cell_angstrom": [10.5, 10.5, 32.0], "elements": "Si O O O O Si Si O O O Si O Si O O Si Si O Si Si O O O O O O O Si O O Si O O O O O O O Si O Si Si O O Si O Si O O O O Si O O O O Si O O O Si O O Si O O Si O O Si Si Si O O O O Hf O O Hf Hf O O O O O Hf O O O O O Hf O O O Hf O O O O O O Hf O O Hf Hf Hf O O O O O Hf O O Hf Hf Hf O O Hf O O Hf O O O O Hf Hf O O Hf O Hf O Hf Hf O Hf Hf O O O O O W W O O Zr O W O O Zr Zr O Zr O W O O O O O O O Zr O O O O O O O W O O Zr W O O O", "tags": "111110100100100011010101010011010011110010011010100100100001111001011011112111211211121112121122212211112122121221111112222221212122112222122222111111111111111111111111111111111111111111", "positions_angstrom": [[9.78, 5.8, 12.543], [2.789, 10.443, 16.519], [2.362, 0.229, 12.348], [8.529, 9.59, 17.39], [9.143, 7.189, 13.172], [1.683, 9.349, 6.042], [9.186, 6.893, 9.72], [3.358, 4.165, 8.638], [4.925, 0.256, 5.8], [8.675, 8.315, 10.335], [9.61, 0.079, 6.227], [5.833, 0.377, 8.267], [6.801, 5.949, 15.512], [0.012, 7.313, 8.919], [5.95, 8.423, 5.471], [5.747, 9.278, 8.537], [7.934, 1.766, 10.112], [5.495, 6.787, 11.693], [7.364, 8.308, 6.315], [5.269, 5.638, 12.815], [2.105, 6.207, 7.886], [2.064, 4.724, 15.11], [8.967, 1.576, 6.049], [0.807, 2.015, 11.208], [4.511, 8.769, 7.591], [5.408, 8.732, 10.005], [7.072, 8.589, 7.898], [4.584, 9.181, 5.997], [6.65, 1.112, 10.919], [7.422, 2.32, 13.347], [1.116, 0.447, 8.348], [4.864, 10.267, 12.926], [8.209, 4.13, 6.739], [3.106, 8.949, 5.319], [3.403, 8.433, 11.674], [3.666, 5.538, 13.103], [8.16, 3.156, 10.938], [6.137, 4.346, 12.326], [8.014, 2.541, 6.971], [8.266, 6.064, 8.639], [9.075, 9.634, 11.173], [0.682, 6.831, 7.514], [0.907, 7.991, 6.436], [8.958, 0.501, 10.317], [7.619, 3.63, 12.416], [1.533, 2.036, 8.332], [2.005, 3.162, 11.085], [8.243, 2.182, 8.543], [1.741, 4.663, 10.355], [2.145, 10.183, 7.354], [6.48, 2.259, 6.563], [1.14, 0.41, 11.317], [10.131, 0.107, 7.784], [10.202, 5.732, 6.858], [7.779, 7.312, 15.55], [7.892, 6.78, 6.146], [8.597, 5.654, 7.089], [3.987, 2.076, 7.372], [8.492, 9.428, 5.907], [9.586, 5.94, 10.946], [3.414, 9.599, 12.796], [3.662, 6.583, 9.863], [8.786, 4.606, 13.006], [5.31, 1.259, 7.004], [0.48, 10.253, 5.348], [3.171, 2.337, 10.224], [3.064, 2.584, 8.571], [1.408, 10.364, 9.812], [0.829, 5.638, 12.993], [2.675, 5.5, 9.206], [4.475, 7.634, 10.779], [2.208, 4.863, 13.514], [2.057, 2.197, 16.125], [6.097, 6.445, 19.174], [1.945, 9.292, 24.867], [2.632, 9.299, 20.138], [6.596, 2.586, 19.765], [4.908, 0.744, 17.736], [8.944, 9.292, 24.865], [4.472, 9.935, 19.467], [5.626, 4.762, 22.06], [3.695, 8.966, 26.68], [5.203, 8.919, 15.956], [3.969, 5.723, 22.95], [4.685, 1.324, 20.308], [1.941, 1.319, 24.665], [1.934, 6.185, 22.295], [2.258, 4.339, 21.604], [7.257, 4.044, 20.896], [5.444, 4.04, 24.866], [8.255, 10.015, 19.966], [8.945, 4.044, 24.869], [4.878, 7.938, 22.831], [10.281, 3.468, 16.886], [3.694, 1.273, 26.62], [0.193, 6.525, 26.63], [3.696, 10.404, 25.149], [4.857, 4.156, 20.044], [7.194, 6.524, 26.625], [1.945, 4.043, 24.864], [1.889, 1.419, 21.181], [7.072, 10.454, 23.151], [6.243, 9.203, 18.686], [5.43, 0.956, 22.424], [0.197, 3.714, 26.679], [6.019, 6.832, 21.664], [5.444, 7.819, 26.256], [0.193, 10.406, 25.15], [9.016, 4.128, 21.991], [7.193, 3.714, 26.681], [9.58, 2.206, 21.696], [0.193, 8.967, 26.679], [8.942, 1.32, 24.669], [3.732, 10.349, 22.958], [6.667, 10.219, 16.827], [7.094, 1.405, 21.297], [10.175, 4.212, 20.231], [8.789, 0.231, 21.945], [9.39, 7.245, 22.761], [8.944, 7.82, 26.256], [8.945, 6.571, 24.671], [3.696, 6.523, 26.628], [5.444, 2.568, 26.255], [5.442, 1.319, 24.669], [0.194, 1.273, 26.622], [3.151, 2.918, 20.695], [7.192, 8.965, 26.68], [0.062, 10.412, 23.028], [5.442, 6.567, 24.672], [0.63, 7.97, 22.504], [8.944, 2.568, 26.255], [1.943, 7.821, 26.259], [3.049, 7.961, 22.274], [7.357, 4.928, 23.109], [0.195, 5.158, 25.156], [5.445, 9.29, 24.863], [3.695, 5.157, 25.154], [7.195, 1.272, 26.626], [1.756, 9.84, 21.959], [7.195, 5.156, 25.154], [1.943, 6.571, 24.674], [1.944, 2.568, 26.251], [7.196, 10.406, 25.152], [3.694, 3.714, 26.679], [6.368, 3.794, 18.037], [1.27, 6.629, 20.368], [3.424, 5.747, 18.407], [8.935, 6.108, 21.158], [5.169, 5.233, 18.308], [3.771, 1.789, 16.522], [0.624, 8.734, 18.251], [1.875, 3.002, 19.04], [2.165, 7.499, 18.721], [2.342, 7.451, 16.485], [3.404, 8.834, 16.076], [2.3, 3.482, 12.645], [7.259, 9.906, 14.753], [7.143, 8.133, 20.23], [1.633, 4.044, 16.965], [9.056, 7.631, 19.268], [0.233, 2.07, 19.909], [8.238, 8.605, 21.965], [9.734, 9.77, 18.737], [8.425, 2.422, 19.022], [4.68, 1.697, 15.07], [0.702, 5.859, 18.052], [3.956, 3.46, 17.249], [5.464, 9.282, 21.217], [7.644, 4.621, 15.691], [10.391, 0.866, 18.242], [8.299, 3.245, 17.069], [5.616, 5.964, 16.651], [9.914, 9.074, 14.994], [8.659, 5.162, 18.311], [4.785, 2.908, 22.322], [3.783, 8.589, 18.07], [0.029, 10.324, 20.541], [0.03, 9.828, 11.857], [9.863, 5.894, 19.321], [0.028, 5.328, 22.999], [3.034, 8.92, 14.233], [6.622, 0.577, 12.873], [8.484, 8.521, 14.316], [7.376, 1.519, 16.601], [8.09, 9.58, 12.51], [6.0, 6.182, 14.141]]}, "structure_after_r2SCAN": {"cell_angstrom": [10.5, 10.5, 32.0], "elements": "Si O O O O Si Si O O O Si O Si O O Si Si O Si Si O O O O O O O Si O O Si O O O O O O O Si O Si Si O O Si O Si O O O O Si O O O O Si O O O Si O O Si O O Si O O Si Si Si O O O O Hf O O Hf Hf O O O O O Hf O O O O O Hf O O O Hf O O O O O O Hf O O Hf Hf Hf O O O O O Hf O O Hf Hf Hf O O Hf O O Hf O O O O Hf Hf O O Hf O Hf O Hf Hf O Hf Hf O O O O O W W O O Zr O W O O Zr Zr O Zr O W O O O O O O O Zr O O O O O O O W O O Zr W O O O", "tags": "111110100100100011010101010011010011110010011010100100100001111001011011112111211211121112121122212211112122121221111112222221212122112222122222111111111111111111111111111111111111111111", "positions_angstrom": [[9.843, 5.894, 12.552], [2.842, 10.673, 16.259], [2.367, 0.25, 12.326], [8.554, 9.863, 17.29], [9.185, 7.263, 13.212], [1.683, 9.349, 6.042], [9.174, 6.922, 9.712], [3.358, 4.165, 8.638], [4.925, 0.256, 5.8], [8.666, 8.359, 10.298], [9.61, 0.079, 6.227], [5.833, 0.377, 8.267], [6.834, 6.177, 15.451], [0.012, 7.313, 8.919], [5.95, 8.423, 5.471], [5.747, 9.278, 8.537], [7.96, 1.823, 10.12], [5.548, 6.812, 11.602], [7.364, 8.308, 6.315], [5.371, 5.72, 12.778], [2.105, 6.207, 7.886], [2.134, 4.921, 15.061], [8.967, 1.576, 6.049], [0.814, 2.044, 11.225], [4.511, 8.769, 7.591], [5.41, 8.761, 10.0], [7.072, 8.589, 7.898], [4.584, 9.181, 5.997], [6.661, 1.206, 10.916], [7.51, 2.378, 13.343], [1.116, 0.447, 8.348], [4.883, 10.304, 12.849], [8.209, 4.13, 6.739], [3.106, 8.949, 5.319], [3.404, 8.448, 11.62], [3.775, 5.579, 13.069], [8.24, 3.208, 10.937], [6.265, 4.432, 12.348], [8.014, 2.541, 6.971], [8.266, 6.064, 8.639], [9.065, 9.669, 11.149], [0.682, 6.831, 7.514], [0.907, 7.991, 6.436], [8.958, 0.538, 10.309], [7.732, 3.69, 12.426], [1.533, 2.036, 8.332], [2.011, 3.188, 11.092], [8.243, 2.182, 8.543], [1.73, 4.67, 10.337], [2.145, 10.183, 7.354], [6.48, 2.259, 6.563], [1.134, 0.436, 11.317], [10.131, 0.107, 7.784], [10.202, 5.732, 6.858], [7.806, 7.534, 15.566], [7.892, 6.78, 6.146], [8.597, 5.654, 7.089], [3.987, 2.076, 7.372], [8.492, 9.428, 5.907], [9.579, 6.012, 10.964], [3.44, 9.624, 12.731], [3.67, 6.582, 9.845], [8.921, 4.642, 13.016], [5.31, 1.259, 7.004], [0.48, 10.253, 5.348], [3.172, 2.356, 10.229], [3.064, 2.584, 8.571], [1.404, 10.38, 9.815], [0.916, 5.774, 12.926], [2.675, 5.5, 9.206], [4.482, 7.646, 10.743], [2.279, 4.98, 13.465], [2.067, 2.458, 16.145], [6.075, 6.762, 19.034], [1.938, 9.688, 24.766], [2.626, 9.69, 20.042], [6.599, 2.926, 19.686], [4.857, 1.013, 17.606], [8.937, 9.688, 24.765], [4.451, 10.266, 19.377], [5.612, 5.109, 21.978], [3.689, 9.362, 26.579], [5.247, 9.151, 15.883], [3.964, 6.092, 22.868], [4.679, 1.666, 20.177], [1.934, 1.716, 24.565], [1.927, 6.547, 22.197], [2.304, 4.723, 21.479], [7.252, 4.361, 20.84], [5.438, 4.437, 24.765], [8.243, 10.316, 19.851], [8.938, 4.44, 24.768], [4.857, 8.287, 22.714], [10.338, 3.771, 16.903], [3.687, 1.669, 26.519], [0.186, 6.921, 26.53], [3.689, 10.801, 25.048], [4.874, 4.476, 19.937], [7.188, 6.92, 26.524], [1.939, 4.44, 24.763], [1.852, 1.782, 21.095], [7.071, 10.825, 23.054], [6.229, 9.519, 18.599], [5.427, 1.288, 22.323], [0.19, 4.11, 26.578], [5.973, 7.169, 21.534], [5.437, 8.216, 26.155], [0.187, 10.803, 25.049], [9.003, 4.48, 21.922], [7.186, 4.11, 26.58], [9.547, 2.557, 21.586], [0.187, 9.364, 26.578], [8.935, 1.716, 24.568], [3.723, 10.711, 22.853], [6.693, 10.468, 16.755], [7.083, 1.71, 21.165], [10.186, 4.572, 20.177], [8.775, 0.571, 21.821], [9.382, 7.606, 22.649], [8.937, 8.216, 26.156], [8.939, 6.968, 24.571], [3.689, 6.92, 26.527], [5.437, 2.965, 26.154], [5.435, 1.715, 24.568], [0.187, 1.67, 26.521], [3.13, 3.238, 20.615], [7.186, 9.361, 26.579], [0.041, 10.782, 22.918], [5.435, 6.963, 24.571], [0.608, 8.344, 22.369], [8.938, 2.965, 26.154], [1.937, 8.217, 26.159], [3.04, 8.316, 22.141], [7.339, 5.32, 23.014], [0.188, 5.555, 25.056], [5.439, 9.687, 24.763], [3.688, 5.554, 25.054], [7.188, 1.669, 26.526], [1.738, 10.218, 21.853], [7.188, 5.552, 25.053], [1.936, 6.968, 24.574], [1.938, 2.965, 26.151], [7.189, 10.803, 25.052], [3.687, 4.111, 26.579], [6.418, 4.102, 17.958], [1.25, 6.965, 20.265], [3.405, 5.99, 18.282], [8.9, 6.451, 21.063], [5.17, 5.506, 18.206], [3.808, 2.066, 16.388], [0.645, 9.056, 18.161], [1.879, 3.344, 18.957], [2.159, 7.79, 18.607], [2.345, 7.679, 16.436], [3.448, 9.034, 15.985], [2.32, 3.567, 12.635], [7.326, 10.099, 14.708], [7.136, 8.443, 20.129], [1.702, 4.347, 16.952], [9.054, 7.956, 19.179], [0.168, 2.446, 19.77], [8.189, 8.936, 21.88], [9.747, 10.084, 18.644], [8.477, 2.774, 18.981], [4.68, 1.99, 14.898], [0.699, 6.185, 17.962], [4.035, 3.729, 17.128], [5.45, 9.625, 21.121], [7.691, 4.858, 15.621], [10.375, 1.188, 18.127], [8.355, 3.513, 17.011], [5.597, 6.194, 16.52], [9.958, 9.255, 14.913], [8.668, 5.468, 18.228], [4.792, 3.242, 22.206], [3.776, 8.892, 17.984], [0.007, 10.673, 20.43], [0.014, 9.861, 11.848], [9.861, 6.227, 19.233], [0.03, 5.704, 22.9], [3.079, 8.924, 14.148], [6.621, 0.672, 12.869], [8.522, 8.671, 14.274], [7.375, 1.787, 16.611], [8.063, 9.626, 12.47], [6.119, 6.403, 14.032]]}, "run_times": ["melt and quench of 2 cells with the learned potential PET-MAD, 64 runs (186 atoms): 4,592 to 6,851 s each on 4 vCPUs (AMD EPYC).", "r²SCAN relaxation, 128 runs (186 atoms): 148 to 1,033 s each on 16 vCPUs (AMD EPYC, Intel Xeon).", "HSE06 single point, 4 runs (186 atoms): 611 to 1,264 s each on 16 vCPUs (AMD EPYC, Intel Xeon)."]}